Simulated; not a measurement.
{"fragment": "Rh(EtCp)(cod)", "formula": "RhC15H21", "abbreviations": {"EtCp": "ethylcyclopentadienyl, C7H9", "cod": "1,5-cyclooctadiene, C8H12"}, "face": "Rh(111)", "about": "Part of a network of reactions for the thermal atomic layer deposition of Rh on itself. The slab was cut from the crystal at rev-vdW-DF2's lattice (a = 3.811 Å), and is 6.6 Å thick, with its lowest 50% of atoms held. In rev-vdW-DF2's tests of this slab with Cl, CO and an adatom, a finer k-mesh than the energies' moved an energy of adsorption by up to 0.01 eV (0.6%), a wider cell (where the site was the same) by 0.04 eV (2.1%), and more held layers by 0.06 eV (3.0%), where the percentages are of those energies' mean size. The clean slab has no moment in rev-vdW-DF2, but r²SCAN+rVV10 has a magnetic state that is 3 meV an atom lower, which isn't used.", "method": "Plane-wave PAW DFT. rev-vdW-DF2 made the structures and vibrations, from starts that learned potentials proposed, and r²SCAN+rVV10, optB88-vdW and RPBE are single points on those structures. optB88-vdW is close kin to rev-vdW-DF2, so their agreement shows little, and RPBE has no dispersion, so it binds large fragments too weakly. A star marks what is adsorbed. Each fragment is alone in its cell on a clean face, where a film that grows is crowded and rough. Energies are electronic, with no zero-point energy unless they say so. The slab is Rh100, with its lowest 50 atoms held, in a cell of 1.57 nm² by 27.5 Å, with a dipole correction. Its k-mesh is 2×2 shifted for structures and 3×3 for energies, which are extrapolated from a Gaussian smearing of 0.2 eV. Each energy had a search for lower electronic states. rev-vdW-DF2's also tested for a magnet, and the other methods have spin only where it found one. Free molecules and solids were relaxed in rev-vdW-DF2 too, in cells and meshes of their own, and each method has one cutoff for them and the slab. Atoms count as bonded within 1.22 times the sum of their covalent radii plus 0.1 Å, and hollows of different stacking aren't told apart. Wavenumbers are with the slab held still, so by the reduced mass the stretch of a bond to one of its atoms is too low, by up to about half where that atom is much the lighter.", "search": "The learned potential PET-MAD relaxed 112 starts, which were made by bringing the free molecule down onto the face, so a form that lies behind a barrier isn't among them. It then tried 96 changes to the lowest. Another learned potential relaxed 144 more starts. DFT relaxed 4 of the proposed structures. Its metal stayed off the slab. ", "known_errors": ["Against 9 binding energies of H, O and small molecules on Ru, Rh and Ir, derived from measurements, the mean absolute error was 0.33 eV (29% of the mean size) in rev-vdW-DF2, 0.49 (43%) in r²SCAN+rVV10, 0.33 (29%) in optB88-vdW and 0.29 (25%) in RPBE. In rev-vdW-DF2, all of them were too strong. RPBE's error is mostly that of NH₃ and two alkanes, which it binds too weakly or not at all. In rev-vdW-DF2, 7 differences between them of over 0.2 eV (0.61 on average) were 25% off, and 100% had the right sign. So rev-vdW-DF2 missed our pass mark (0.2 eV and 25%, with differences under 50% off and 85% right in sign). Trends between faces are barely tested. No measured case had a halogen, a precursor or a large ligand, or was on Mo or a compound.", "In all 26 whole reactions that were checked against tabulated enthalpies (of metal halides, carbonyls and RuO₄), all four methods put the way from the gaseous precursor to the film too far uphill, by a mean 1.6 to 1.9 eV a molecule (47% to 57% of the mean size). Their spread doesn't show this error, and how it's shared among the steps is unknown.", "A random 75 early fragments were searched again, about three times as hard and from another seed. In rev-vdW-DF2 that found a state over 0.1 eV lower (3% of a mean formation energy) in 6 of them, by at most 0.8 eV. The larger ones among them had had about 50 to 65 starts on PET-MAD, where later ones have 112."], "adsorption_energy_eV": {"reaction": "Rh(EtCp)(cod)(g) → Rh(EtCp)(cod)*", "rev-vdW-DF2": -1.56, "r²SCAN+rVV10": -1.96, "optB88-vdW": -1.63, "RPBE": 0.37, "range": "2.33 eV, 169% of their mean size (0.40 eV without RPBE)", "signs": "differ, but only by RPBE's"}, "formation_energy_eV": {"reaction": "Rh(solid) + 15 CH4(g) → Rh(EtCp)(cod)* + 19.5 H2(g)", "rev-vdW-DF2": 13.44, "r²SCAN+rVV10": 14.9, "optB88-vdW": 13.36, "RPBE": 17.73, "range": "4.37 eV, 29% of their mean size (1.54 eV without RPBE)", "signs": "agree"}, "desorption": {"about": "Whole, by detailed balance with an ideal gas, assuming that every collision sticks with no barrier, on 15 sites a nm². It may react sooner. The adsorbate's atoms vibrate harmonically on a rigid slab, with imaginary modes and those under 50 cm⁻¹ raised to that, which understates the entropy of what is loosely bound.", "°C": [200, 300, 400], "rev-vdW-DF2_zero_point_change_on_adsorbing_eV": -0.07, "free_energy_of_adsorption_at_10_Pa_eV": {"rev-vdW-DF2": [-0.23, 0.05, 0.32], "r²SCAN+rVV10": [-0.63, -0.35, -0.08], "optB88-vdW": [-0.3, -0.02, 0.26]}, "log10_rate_constant_per_s": {"rev-vdW-DF2": [1.2, 4.0, 6.0], "r²SCAN+rVV10": [-3.0, 0.5, 3.0], "optB88-vdW": [0.5, 3.5, 5.5], "range": [4.2, 3.5, 3.0]}, "unbound_at_this_structure_or_too_weakly_bound_for_a_rate_in": ["RPBE"]}, "in_rev-vdW-DF2": {"bonded": "C to 1 Rh (×2)", "bonds_to_the_slab_Å": {"C10–Rh(s)": [2.3], "C14–Rh(s)": [2.23]}, "own_bonds_Å": {"C2–C6": 1.52, "Rh1–C9": 2.29, "C6–C9": 1.5, "Rh1–C10": 2.37, "C9–C10": 1.46, "Rh1–C12": 2.23, "C10–C12": 1.46, "Rh1–C14": 2.36, "C12–C14": 1.47, "Rh1–C16": 2.28, "C9–C16": 1.43, "C14–C16": 1.46, "Rh1–C18": 2.14, "Rh1–C20": 2.16, "C18–C20": 1.41, "C20–C22": 1.52, "C22–C25": 1.54, "Rh1–C28": 2.12, "C25–C28": 1.51, "Rh1–C30": 2.13, "C28–C30": 1.42, "C30–C32": 1.52, "C18–C35": 1.51, "C32–C35": 1.54}, "bader_charge_e": 0.24, "bader_charges_e": {"Rh1": 0.47, "C2": 0.02, "C6": 0.05, "C9": -0.07, "C10": -0.13, "C12": -0.17, "C14": -0.13, "C16": -0.11, "C18": -0.08, "C20": -0.08, "C22": 0.06, "C25": 0.06, "C28": -0.07, "C30": -0.08, "C32": 0.05, "C35": 0.06}, "work_function_eV": {"clean": 5.42, "with_it": 3.84}, "d_band_centre_of_the_bonded_atoms_when_clean_eV": -1.77, "largest_move_of_a_slab_atom_Å": 0.08, "wavenumbers_cm-1": "25 33 45 53 55 62 75 93 124 148 162 177 187 222 239 247 260 270 294 326 333 363 379 418 434 470 479 498 511 564 599 674 680 708 736 754 764 782 788 808 824 824 851 858 860 874 878 943 946 955 960 967 977 982 992 1001 1038 1045 1060 1071 1140 1141 1159 1169 1184 1201 1213 1216 1225 1264 1280 1282 1287 1288 1317 1319 1336 1351 1357 1362 1373 1419 1425 1426 1438 1441 1444 1447 1463 1470 2656 2895 2898 2915 2922 2936 2951 2959 2962 2962 2978 2985 2993 3009 3010 3015 3026 3029 3056 3087 3127", "poses_and_their_eV_above_it_on_the_structures_mesh": [["C to 1 Rh (×2)", 0.0], ["C to 1 Rh (×3)", 0.01]], "structure_Å": "Rh1 0.00 0.00 4.36; C2 3.91 -0.73 3.61; H3 3.48 -1.20 4.51; H4 4.93 -0.40 3.85; H5 3.99 -1.50 2.82; C6 3.07 0.45 3.13; H7 3.07 1.27 3.87; H8 3.56 0.89 2.22; C9 1.65 0.12 2.77; C10 0.66 1.10 2.36; H11 0.74 2.17 2.55; C12 -0.61 0.38 2.24; H13 -1.61 0.85 2.20; C14 -0.34 -1.06 2.28; H15 -1.10 -1.82 2.49; C16 1.05 -1.18 2.71; H17 1.55 -2.12 2.92; C18 -1.31 1.39 5.34; H19 -1.73 2.03 4.55; C20 -1.85 0.09 5.46; H21 -2.64 -0.18 4.74; C22 -1.82 -0.72 6.74; H23 -1.82 -0.04 7.61; H24 -2.75 -1.31 6.82; C25 -0.61 -1.67 6.79; H26 -0.35 -1.92 7.83; H27 -0.89 -2.62 6.31; C28 0.59 -1.12 6.06; H29 1.31 -1.89 5.73; C30 1.08 0.21 6.18; H31 2.14 0.36 5.92; C32 0.49 1.24 7.12; H33 0.06 0.74 8.00; H34 1.30 1.88 7.51; C35 -0.56 2.12 6.42; H36 -1.27 2.55 7.16; H37 -0.06 2.98 5.96; Rh(s) 0.90 1.12 0.07; Rh(s) -0.46 -1.27 0.07"}, "run_times": ["a search for a fragment's poses with the learned potential PET-MAD (137 atoms): 1,999 s on 16 vCPUs (Intel Xeon).", "relaxations with a learned potential, and not DFT (137 atoms): 43 s on one shared H100.", "rev-vdW-DF2 relaxation of a slab, 5 runs (100 to 137 atoms): 59 to 940 s each on 16 vCPUs (AMD EPYC).", "rev-vdW-DF2 single point on a slab, with a search for lower electronic states, 4 runs (100 to 137 atoms): 39 to 2,346 s each on 16 vCPUs (AMD EPYC, Intel Xeon).", "r²SCAN+rVV10 single point on a slab, with a search for lower electronic states, 2 runs (100 to 137 atoms): 298 to 441 s each on 16 vCPUs (AMD EPYC).", "optB88-vdW single point on a slab, with a search for lower electronic states, 2 runs (100 to 137 atoms): 86 to 134 s each on 16 vCPUs (AMD EPYC).", "RPBE single point on a slab, with a search for lower electronic states, 2 runs (100 to 137 atoms): 68 to 106 s each on 16 vCPUs (AMD EPYC).", "rev-vdW-DF2 force constants of an adsorbate by finite differences in the DFT code, 7 runs (137 atoms): 1,146 to 5,206 s each on 16 vCPUs (AMD EPYC, Intel Xeon)."]}